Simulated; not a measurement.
{"formula": "(NH4)2Fe(C2O4)Cl3·2H2O", "space_group": "P2_1/m", "property": "band gap and magnetic moments under pressure", "method": {"name": "r²SCAN+U+rVV10 (U = 2.5 eV on Fe), from cells of slightly less and more volume with the shape and atoms relaxed, at 0 K", "program": "dft", "known_error": "In our tests of r²SCAN on nine mostly stiff crystals without moments, the gap's dE/d ln V was on average 1.0 eV from the measured one and its dE/dP 7 meV per GPa, though a soft crystal's error per GPa can be many times that, and those tests say nothing of a magnet's slopes."}, "notes": ["Its molecules, chains or layers are only weakly bound to one another, so the modulus, and any slope per GPa, is rough.", "The remaining notes are on the crystal's structure and ground state.", "In our tests on oxides, the gap in r²SCAN with a U missed measured ones by 0.5 eV on average, and was about as often too wide as too narrow.", "r²SCAN+U+rVV10 can choose the wrong magnetic order, or give one to a crystal that really has none."], "caution": "Some of these results are doubtful; see the notes after them.", "structure": {"cell": {"a": 8.801, "b": 7.416, "c": 9.122, "beta": 100.65}, "sites": [["N", "2e", 0.1567, 0.25, 0.4097], ["N", "2e", 0.5438, 0.25, 0.0734], ["H", "2e", 0.0662, 0.25, 0.4666], ["H", "2e", 0.2665, 0.25, 0.4789], ["H", "2e", 0.4655, 0.25, 0.6738], ["H", "2e", 0.5472, 0.25, 0.5381], ["H", "2e", 0.4491, 0.25, 0.1233], ["H", "2e", 0.5056, 0.25, 0.9606], ["H", "4f", 0.0654, 0.6407, 0.9009], ["H", "4f", -0.1517, 0.6382, 0.6569], ["H", "4f", 0.3919, 0.6351, 0.8934], ["Fe", "2e", 0.8802, 0.25, 0.8081], ["C", "4f", 0.1944, 0.1457, 0.8165], ["O", "2e", 0.4466, 0.25, 0.5663], ["O", "2e", 0.9439, 0.25, 0.0407], ["O", "4f", 0.062, 0.0718, 0.8133], ["O", "4f", 0.3183, 0.0679, 0.8213], ["Cl", "2e", 0.8355, 0.25, 0.5433], ["Cl", "4f", 0.2856, 0.5125, 0.1769]], "relaxed_in": "r²SCAN+U+rVV10 (U = 2.5 eV on Fe)", "starting_structure": "a measured one from the Crystallography Open Database"}, "values": {"gap_slope_with_pressure_meV_per_GPa": 18.7, "gap_slope_with_log_volume_eV": -0.13, "least_direct_gap_slope_with_log_volume_eV": -0.06, "log_moment_slope_with_log_volume": 0.0, "hydrostatic_bulk_modulus_GPa": 6.8}, "ground_state": {"method": "r²SCAN+U+rVV10", "program": "dft", "energy_above_hull_meV_per_atom": 59, "band_gap_eV": 2.55, "magnetic_order": "antiferromagnetic"}, "notes_on_the_results": {"notes": ["With 2% less and more volume (steps of 0.02 in ln V), and the shape and atoms relaxed, in the same magnetic order, the pressure changes by +0.16 and −0.11 GPa, which is a bulk modulus of 6.8 GPa. Each 1% of volume changes a by 0.01%, b by 0.02% and c by 0.85%, and the angles too.", "The r²SCAN+U+rVV10 gap changes by +3 meV when squeezed and by −2 meV when stretched, so dE/d ln V is −0.13 eV and dE/dP is 18.7 meV per GPa.", "The least direct gap changes by +1 meV when squeezed and by −1 meV when stretched, so its dE/d ln V is −0.06 eV and its dE/dP is 9.0 meV per GPa.", "The integral of the spin density's size, which is 0.19 μB per atom, changes by 0.00% when squeezed and by 0.00% when stretched, so d ln m/d ln V is 0.00.", "Its elastic constants didn't settle whether the structure is mechanically stable, and these results are for it with its symmetry kept.", "A slope of under 1 eV in the volume is within the method's error, so even its sign is unsure.", "The remaining notes are on the crystal's structure and ground state.", "The crystal's relaxation moved far from the starting structure."]}, "run_times": {"this_property": ["r²SCAN+U+rVV10 relaxation in a fixed cell, 9 runs (52 atoms, 72 k-points, spin-polarised): from 83 s (2 steps) to 5.7 min (5 steps) on 16 vCPUs, summing to 36 min.", "r²SCAN+U+rVV10 single point with band energies, 3 runs (52 atoms, 72 k-points, bands at 38 k-points, spin-polarised): 38 to 43 s each on 16 vCPUs (AMD EPYC), summing to 2.0 min.", "Together these used 10 vCPU-hours."]}}